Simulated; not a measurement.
{"formula": "Rb4Hg3F10", "space_group": "I4/mmm", "property": "refractive index and optical absorption", "method": {"name": "r²SCAN by independent particles, moved to HSE06's gap, without excitons, local fields, phonons or spin–orbit coupling", "program": "dft", "known_error": "In our tests on 54 crystals with direct gaps over 1.2 eV, it missed the refractive index measured below the gap by 3% on average, while Abbe numbers were about a quarter too high, and absorption near the edge was often only half the measured."}, "notes": ["If p, d or f levels of Hg form a band edge, spin–orbit coupling mixes them, which can brighten a weak or forbidden transition, though not one that parity forbids, and can shrink the spread between polarisations.", "The onsets share the error of HSE06's gap. In our tests on 150 semiconductors to which it gave 1 to 4 eV, HSE06 missed the measured gap by 0.3 eV on average, and was up to about 1 eV too narrow in ionic ones.", "Coordinates of k are in the reciprocal axes of the conventional cell.", "The remaining notes are on the crystal's structure and ground state.", "The gap of a halide in r²SCAN is typically 25 to 35% too narrow, by our tests.", "With spin–orbit coupling a gap in r²SCAN is usually too narrow, so it needn't be nearer the real one than the gap without."], "caution": "Some of these results are doubtful; see the notes after them.", "structure": {"cell": {"a": 4.559, "c": 31.697}, "sites": [["Rb", "4e", 0, 0, 0.2989], ["Rb", "4e", 0, 0, 0.4304], ["Hg", "2a", 0, 0, 0], ["Hg", "4e", 0, 0, 0.1431], ["F", "4c", 0, 0.5, 0], ["F", "4e", 0, 0, 0.0714], ["F", "4e", 0, 0, 0.2136], ["F", "8g", 0, 0.5, 0.1397]], "relaxed_in": "r²SCAN", "starting_structure": "a calculated one from the Alexandria database"}, "values": {"refractive_index_at_long_wavelengths": 1.58, "electronic_permittivity": 2.5, "refractive_index_at_589_nm": 1.6, "birefringence_at_long_wavelengths": 0.0, "birefringence_at_589_nm": 0.001, "abbe_number": 34, "onset_of_direct_absorption_at_1_per_μm_eV": 5.03, "onset_above_band_gap_eV": 2.33, "onset_of_direct_absorption_at_10_per_μm_eV": 5.32, "direct_absorption_at_589_nm_per_μm": 0, "efficiency_of_an_ideal_solar_cell_0.5_μm_thick_by_direct_absorption_percent": 0.0}, "ground_state": {"method": "r²SCAN", "program": "dft", "energy_above_hull_meV_per_atom": 6, "magnetic_order": "none"}, "notes_on_the_results": {"notes": ["Every transition is moved up by 1.26 eV, which makes the least direct gap 4.48 eV, as in HSE06. The band gap in HSE06 is 2.70 eV, and without phonons nothing is absorbed between the two.", "The transition across r²SCAN's least direct gap, at a point near k = (0.19, 0, 0.11), is weak: its Kane energy 2|p|²/m is 0.02 eV, as a mean over polarisations (0.02 across c and 0.00 along c). The first transition at that point whose mean Kane energy is 1 eV or more lies 1.01 eV higher.", "Direct absorption that is under 1 per μm, but can still matter in a thick piece, begins at the least direct gap of 4.48 eV.", "Some polarisation reaches 1 per μm at 4.69 eV, and at 5.04 eV all of them do, a spread of 0.35 eV. By axis, it is first reached at 5.04 eV across c and 4.69 eV along c.", "Up to 11 eV, the mean ε₂, smoothed by 0.1 eV, has peaks of 2.4 at 6.0 eV and 0.77 at 9.4 eV.", "Sunlight (AM1.5G) offers 4.0 mA/cm² above the band gap of 2.70 eV, of which a film 500 nm thick on a mirror, with no reflection at its front, absorbs 0.0 by direct transitions. With only the radiative loss of a perfect absorber with that gap, a film's efficiency would be 0.0%. With so indirect a gap a real film also absorbs with a phonon's help, as silicon does, and could be far more efficient.", "Spin–orbit coupling, which is left out, narrows the least direct gap by 0.14 eV, and may move the onsets by as much."]}, "run_times": {"this_property": ["HSE06 single point with band energies (17 atoms, 25 k-points, bands at 6 k-points): 16 s on 16 vCPUs (AMD EPYC).", "r²SCAN single point with independent-particle optics (17 atoms, 49 k-points, 147 bands, k·p interpolation between the k-points): 61 s on 4 vCPUs (AMD EPYC).", "r²SCAN single point with independent-particle optics (17 atoms, 49 k-points, 1 k-point for the optics, 31 empty bands): 17 s on 4 vCPUs (AMD EPYC).", "Together these used 9.5 vCPU-minutes."]}}